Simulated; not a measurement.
{"formula": "Sr4Cu3Au", "space_group": "Pmm2", "property": "Bader charges", "method": {"name": "r²SCAN, with Bader's analysis of the density", "program": "our DFT code", "known_error": "In our tests on over 100 crystals, our DFT code's and VASP's mean charges of an element differed by 0.01 e in the median, and by about 0.3 e at most, in perchlorates, where our DFT code's match a calculation with all the electrons."}, "notes": ["Sites are numbered by element in the order of the structure's list, and are given only where an element's atoms differ by 0.05 e or more.", "A Bader charge is not an oxidation state: in a salt it's usually smaller, and in an alloy it also counts how the atoms share the space.", "Our own script averages the atoms' charges, and gives any maximum of the density on a bond between two like atoms of a non-metal or metalloid to those atoms.", "Electrons between the atoms, as in an electride, count as an atom's unless the density has a maximum there.", "The values leave out spin–orbit coupling."], "structure": {"cell": {"a": 4.456, "b": 4.458, "c": 11.491}, "sites": [["Sr", "1a", 0, 0, 0], ["Sr", "1b", 0, 0.5, 0.4974], ["Sr", "1c", 0.5, 0, 0.7177], ["Sr", "1d", 0.5, 0.5, 0.2186], ["Cu", "1a", 0, 0, 0.3084], ["Cu", "1b", 0, 0.5, 0.7982], ["Cu", "1c", 0.5, 0, 0.4082], ["Au", "1d", 0.5, 0.5, 0.9224]], "relaxed_in": "r²SCAN", "starting_structure": "a calculated one from the Alexandria database"}, "values": {"mean_charges_e": {"Sr": 1.25, "Cu": -1.13, "Au": -1.6}, "charges_of_unlike_sites_e": {"Sr1": 1.29, "Sr2": 1.22, "Sr3": 1.25, "Sr4": 1.24, "Cu1": -1.2, "Cu2": -1.0, "Cu3": -1.2}, "mean_basin_volumes_Å3": {"Sr": 23.2, "Cu": 32.2, "Au": 38.8}}, "ground_state": {"method": "r²SCAN", "program": "our DFT code", "energy_above_hull_meV_per_atom": 33, "magnetic_order": "none"}, "run_times": {"this_property": ["Our DFT code, r²SCAN single point with Bader charges (8 atoms, 384 k-points): 61 s on 4 vCPUs (AMD EPYC)."]}}